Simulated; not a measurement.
{"film": "amorphous SiO₂ of low density", "gas": "HCl", "method": "Plane-wave PAW DFT in VASP 6.6.1, at Γ, in fixed periodic cells with one neutral molecule or atom of the gas. The learned potential PET-MAD-S 1.6, with D3, proposed the sites and paths, and chose the optimiser's steps. Any structure here was then relaxed on r²SCAN+rVV10's own forces, with a cutoff of 400 eV and VASP's standard PAW datasets for most non-metals. Those settings also gave the vibrations, and leave multiple bonds such as N₂'s about 1% too long. Energies are single points at those structures, with more accurate datasets and a cutoff of 600 eV, in r²SCAN+rVV10, rev-vdW-DF2, PBE0-D3(BJ) and r²SCAN. The last lacks long-range dispersion, and any of them may prefer another site or path than the first's. Spin is assumed to be absent. Energies have no zero-point or thermal term, unless they say so.", "cells": "The film is modelled by 5 periodic cells, with no surface, which were chosen from 12 for a low energy and a wide gap. Each was built from chosen groups, with no dangling bond, by Wooten, Winer and Weaire's bond switching on our own rough springs, at a chosen 1.8 g/cm³, so its chemistry is assumed, and a deposited film has more defects. The learned potential PET-MAD-S 1.6 then relaxed each, with or without a brief anneal, and kept whichever of 60 or more local disturbances lowered it, and r²SCAN+rVV10 relaxed it to zero stress. This case tried 5 of them, with their atoms relaxed again in VASP.", "check_against_measurements": "This case has no verdict of its own. r²SCAN+rVV10's medians, with zero-point energy, were compared with measurements by marks that were set beforehand. For He, Ne, H₂, O₂, Ar and N₂ in plain, melt-quenched amorphous SiO₂ they're 0.07 eV from silica glass's heats of solution on average, and five bind too strongly. That passes the mark of 0.1 eV, but is 64% of their mean size, so it shows little more than that they're small. SiO₂ of ordinary density that was built by bond switching does the same.", "known_errors": "These are in r²SCAN+rVV10, with percentages of the values' mean size. A case's cells scatter by 0.12 eV (33%) on average, as a standard deviation, so a median of five is itself rough. In cells of 22 films, nearly all of light elements, eight k-points, relaxing at the final settings, or single points in a second code (our DFT code) each moved the value by at most 0.006 eV (under 2%) on average, as did eight copies of the cell with one molecule, in the learned potential. A harder search from another seed found a site more than 0.05 eV lower in 1 of 30 cells, by 0.38 eV (57% of that one).", "film_alone": {"atoms_in_a_cell": {"Si": 36, "O": 72}, "density_g_per_cm3": 1.95, "median_gap_at_Γ_eV": {"r²SCAN+rVV10": 6.31, "rev-vdW-DF2": 5.48, "PBE0-D3(BJ)": 8.24, "r²SCAN": 6.42}}, "definitions": "A cell's energy of solution is that of moving one molecule or atom from the vacuum to the lowest site found in that cell, and is negative where it binds. The gas has to stay whole, with no new covalent bond, though it may bind to a metal's ion, and H₂O, NH₃, HF and H₂ to any cation. The potential relaxed it from dozens of starts in each cell, and r²SCAN+rVV10 from the lowest few of those. A real film also has rare sites that cells so small lack, which could hold the first of a gas more tightly. The gas's vibrations are harmonic, with the film held. One whose force constant is negative or under 0.05 eV/Å² is listed as soft, and is raised to that wherever it's used. The film's strain energy is that of its atoms as they stand, with the gas taken away, minus the relaxed film's. Two of the film's atoms count as bonded up to 0.33 Å beyond their covalent radii's sum, but not a metal to a metal, Si or Ge, nor two cations that only share an edge. A bond is listed as broken or made only if their distance also changes by more than 0.5 Å.", "cells_with_a_value": 5, "free_gas_in_r²SCAN+rVV10": {"bonds_Å": [1.277], "wavenumbers_per_cm": [2950]}, "median_energy_of_solution_eV": {"r²SCAN+rVV10": -0.4, "rev-vdW-DF2": -0.37, "PBE0-D3(BJ)": -0.41, "r²SCAN": -0.21}, "methods_with_dispersion_agree": {"on_the_sign": true, "spread_eV": 0.04, "as_a_percent_of_r²SCAN+rVV10's": 10}, "r²SCAN+rVV10's_median_with_the_gas's_zero-point_energy_eV": -0.35, "by_cell": {"cell 1": {"energy_above_the_free_gas_eV": {"r²SCAN+rVV10": -0.45, "rev-vdW-DF2": -0.41, "PBE0-D3(BJ)": -0.45, "r²SCAN": -0.23}, "r²SCAN+rVV10": {"zero-point_energy_above_the_free_gas's_eV": 0.05, "gas's_wavenumbers_per_cm": [30, 60, 100, 300, 440, 2760], "gas's_bonds_Å": [1.291], "nearest_contacts_Å": "H···O 1.97, H···O 2.84, H···Si 2.92, H···Si 3.05, H···O 3.14, H···O 3.23", "gas's_Bader_charge": 0.0, "from_its_centre_to_the_untouched_film's_nearest_atom_Å": 3.22, "film's_largest_move_Å": "O 0.04", "film's_strain_energy_eV": 0.02, "film's_bonds_changed": "none", "gas's_atoms_from_its_centre_Å": "Cl -0.03 0.01 0.00; H 1.22 -0.24 -0.17", "film's_atoms_within_4_Å_of_that_centre": "O 3.17 -0.35 -0.36; O -1.93 -1.38 2.30; O -2.72 2.04 0.16; O 2.79 1.53 1.39; O -1.35 2.75 -1.80; O 0.54 -1.72 3.25; O 1.70 -3.09 1.27; O -2.54 0.39 -2.78; O -0.64 0.46 3.71; Si -0.92 -1.10 3.52; O -0.72 3.79 0.48; Si -1.96 3.35 -0.43; Si 3.86 0.48 0.85; O 2.79 0.36 -2.83"}}, "cell 2": {"energy_above_the_free_gas_eV": {"r²SCAN+rVV10": -0.4, "rev-vdW-DF2": -0.37, "PBE0-D3(BJ)": -0.4, "r²SCAN": -0.2}, "r²SCAN+rVV10": {"zero-point_energy_above_the_free_gas's_eV": 0.04, "gas's_wavenumbers_per_cm": [30, 50, 80, 310, 420, 2780], "gas's_bonds_Å": [1.291], "nearest_contacts_Å": "H···O 2.00, H···O 3.00, H···Si 3.00, H···Si 3.09, H···O 3.37, Cl···O 3.38", "gas's_Bader_charge": -0.01, "from_its_centre_to_the_untouched_film's_nearest_atom_Å": 3.27, "film's_largest_move_Å": "O 0.04", "film's_strain_energy_eV": 0.02, "film's_bonds_changed": "none", "gas's_atoms_from_its_centre_Å": "Cl 0.01 -0.02 -0.03; H -0.41 0.74 0.93", "film's_atoms_within_4_Å_of_that_centre": "O -1.08 1.96 2.36; O 1.63 -0.05 -2.99; O -0.25 1.76 -3.07; O 3.44 0.48 -0.92; O -2.16 2.60 -1.47; O 2.07 2.39 -1.95; Si 1.33 1.55 -3.14; O -3.67 0.92 -0.13; O 1.10 1.06 3.50"}}, "cell 3": {"energy_above_the_free_gas_eV": {"r²SCAN+rVV10": -0.41, "rev-vdW-DF2": -0.37, "PBE0-D3(BJ)": -0.41, "r²SCAN": -0.21}, "r²SCAN+rVV10": {"zero-point_energy_above_the_free_gas's_eV": 0.05, "gas's_wavenumbers_per_cm": [50, 70, 90, 320, 390, 2790], "gas's_bonds_Å": [1.29], "nearest_contacts_Å": "H···O 2.03, H···O 2.86, H···O 2.99, H···Si 3.03, H···Si 3.17, Cl···O 3.26", "gas's_Bader_charge": 0.0, "from_its_centre_to_the_untouched_film's_nearest_atom_Å": 3.28, "film's_largest_move_Å": "O 0.06", "film's_strain_energy_eV": 0.02, "film's_bonds_changed": "none", "gas's_atoms_from_its_centre_Å": "Cl -0.01 -0.03 -0.01; H 0.33 1.11 0.48", "film's_atoms_within_4_Å_of_that_centre": "O 1.07 2.89 1.12; O 0.60 -3.22 0.37; O -2.16 2.53 -0.37; O 0.07 -1.99 2.74; O 3.11 1.66 0.12; O -3.25 0.42 -1.52; Si -3.38 1.49 -0.32; O -3.48 0.70 1.09; O -2.45 -1.19 2.54; Si 1.03 -3.02 1.94; O -3.35 -1.69 0.08; Si -3.59 -0.88 1.47"}}, "cell 4": {"energy_above_the_free_gas_eV": {"r²SCAN+rVV10": -0.4, "rev-vdW-DF2": -0.36, "PBE0-D3(BJ)": -0.41, "r²SCAN": -0.23}, "r²SCAN+rVV10": {"zero-point_energy_above_the_free_gas's_eV": 0.04, "gas's_wavenumbers_per_cm": [20, 50, 80, 350, 390, 2770], "gas's_bonds_Å": [1.291], "nearest_contacts_Å": "H···O 2.01, H···O 2.85, H···O 3.08, H···Si 3.11, H···Si 3.13, H···O 3.16", "gas's_Bader_charge": -0.01, "from_its_centre_to_the_untouched_film's_nearest_atom_Å": 3.29, "film's_largest_move_Å": "O 0.04", "film's_strain_energy_eV": 0.02, "film's_bonds_changed": "none", "gas's_atoms_from_its_centre_Å": "Cl 0.02 -0.01 0.03; H -0.74 0.25 -0.98", "film's_atoms_within_4_Å_of_that_centre": "O -2.08 0.59 -2.44; O 0.87 0.45 -3.33; O 1.68 2.49 -1.75; Si 2.12 1.31 -2.79; O 3.18 0.35 -2.04; O -1.72 -1.90 -2.95; O 1.57 3.52 0.69; O -2.39 2.93 -1.24"}}, "cell 5": {"energy_above_the_free_gas_eV": {"r²SCAN+rVV10": -0.4, "rev-vdW-DF2": -0.36, "PBE0-D3(BJ)": -0.39, "r²SCAN": -0.19}, "r²SCAN+rVV10": {"zero-point_energy_above_the_free_gas's_eV": 0.05, "gas's_wavenumbers_per_cm": [40, 60, 100, 320, 470, 2750], "gas's_bonds_Å": [1.292], "nearest_contacts_Å": "H···O 1.95, H···Si 2.87, H···O 2.89, H···Si 3.10, H···O 3.11, H···O 3.28", "gas's_Bader_charge": -0.01, "from_its_centre_to_the_untouched_film's_nearest_atom_Å": 3.21, "film's_largest_move_Å": "O 0.04", "film's_strain_energy_eV": 0.02, "film's_bonds_changed": "none", "gas's_atoms_from_its_centre_Å": "Cl 0.01 -0.02 0.03; H -0.22 0.77 -0.97", "film's_atoms_within_4_Å_of_that_centre": "O -0.60 1.76 -2.60; O 0.47 -2.48 2.17; O 0.94 -0.09 3.21; O -3.21 -1.43 -0.18; O -1.49 2.86 1.47; O -3.23 0.79 1.24; O -0.72 -0.71 -3.40; O -1.56 0.91 3.20; Si -2.46 1.82 2.22; O 0.63 3.75 0.11; Si -3.51 -0.80 1.28; O -2.56 -1.56 2.36; Si 1.44 -1.64 3.17; Si -0.27 0.77 -3.83; Si -0.99 3.84 0.32"}}}, "run_times": ["r²SCAN+rVV10 relaxation and vibrations of the free gas, in VASP (2 atoms): 303 s on 16 vCPUs (Intel Xeon).", "single points in r²SCAN+rVV10, then rev-vdW-DF2, then r²SCAN, then PBE0-D3(BJ), in VASP, 16 runs (2 to 110 atoms): 176 to 2,190 s each on 16 vCPUs (AMD EPYC, Intel Xeon).", "r²SCAN+rVV10 relaxation of the film alone, in VASP, 7 runs (108 atoms): 182 to 894 s each on 16 vCPUs (AMD EPYC, Intel Xeon).", "the search for sites and paths with the learned potential PET-MAD-S 1.6, 5 runs (110 atoms): 1,352 to 4,369 s each on 16 vCPUs (AMD EPYC, Intel Xeon).", "r²SCAN+rVV10 relaxation of the gas at a site, in VASP, 20 runs (110 atoms): 161 to 421 s each on 16 vCPUs (AMD EPYC, Intel Xeon).", "r²SCAN+rVV10 search for the saddle at a top, in VASP, 14 runs (110 atoms): 336 to 1,730 s each on 16 vCPUs (AMD EPYC, Intel Xeon).", "r²SCAN+rVV10 relaxations from both sides of the highest top, in VASP, 5 runs (110 atoms): 1,138 to 2,195 s each on 16 vCPUs (AMD EPYC, Intel Xeon).", "single points in r²SCAN+rVV10, in VASP, 10 runs (108 atoms): 280 to 509 s each on 16 vCPUs (AMD EPYC, Intel Xeon).", "r²SCAN+rVV10 vibrations of the gas in the held film, in VASP, 10 runs (110 atoms): 620 to 1,341 s each on 16 vCPUs (AMD EPYC, Intel Xeon)."]}